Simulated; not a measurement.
{"formula": "BiNbSe2", "space_group": "R-3m", "property": "Bader charges", "method": {"name": "r²SCAN, with Bader's analysis of the density", "program": "our DFT code", "known_error": "In our tests on over 100 crystals, our DFT code's and VASP's mean charges of an element differed by 0.01 e in the median, and by about 0.3 e at most, in perchlorates, where our DFT code's match a calculation with all the electrons."}, "notes": ["A Bader charge is not an oxidation state: in a salt it's usually smaller, and in an alloy it also counts how the atoms share the space.", "Our own script averages the atoms' charges, and gives any maximum of the density on a bond between two like atoms of a non-metal or metalloid to those atoms.", "Electrons between the atoms, as in an electride, count as an atom's unless the density has a maximum there.", "The values leave out spin–orbit coupling."], "structure": {"cell": {"a": 3.496, "c": 27.941}, "sites": [["Bi", "3a", 0, 0, 0], ["Nb", "3b", 0, 0, 0.5], ["Se", "6c", 0, 0, 0.1073]], "relaxed_in": "r²SCAN", "starting_structure": "a calculated one from the Alexandria database"}, "values": {"mean_charges_e": {"Bi": 0.3, "Nb": 1.5, "Se": -0.9}, "mean_basin_volumes_Å3": {"Bi": 32.5, "Nb": 13.9, "Se": 26.1}}, "ground_state": {"method": "r²SCAN", "program": "our DFT code", "energy_above_hull_meV_per_atom": 123, "magnetic_order": "none"}, "run_times": {"this_property": ["Our DFT code, r²SCAN single point with Bader charges (4 atoms, 2,700 k-points): 17 s on 4 vCPUs (AMD EPYC)."]}}